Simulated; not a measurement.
{"series": "The ions of TiFX2, in the gas", "what_changes": "the ligand X", "about": "These values are gathered from the members' own records, and the series may have further members that aren't given here. A pair of members is compared in the methods that have both. The methods disagree on it if two put it in opposite orders, each by more than any stated margin, and it's otherwise too close to tell if one is within that margin. Signs are counted likewise. A percentage is null where the mean size is within the margin. Agreement between methods doesn't show that they're right.", "quantities": [{"quantity": "the vertical ionisation energy, in eV", "methods_and_checks": ["Single points in PySCF, in a triple-zeta basis with diffuse functions (quadruple zeta for CCSD(T)), on ωB97X-D3(BJ) structures, with a shared spin–orbit shift and, unless the value is vertical, zero-point energy. A member may never have been made. The check that follows covers only the members that are marked as within it. On 24 measured vertical ionisation energies of transition metals' compounds (d⁰ and d¹⁰ halides and oxides, metallocenes and two carbonyls), ωB97M-V is off by a mean of 0.22 eV (2.3%), which passes the limit of 5% that was set beforehand, as do its trends."], "members": [{"member": "TiH2F (X = H)", "note": "In ωB97M-V, TiH2F slid away from the electronic state that it started in.", "ωB97M-V": 9.19, "PBE0-D3(BJ)": 9.13, "r²SCAN-D4": 8.92, "B2GP-PLYP-D3(BJ)": 9.17, "CCSD(T)": 9.1}, {"member": "TiFCl2 (X = Cl)", "note": "It's within the check. CCSD(T) is unsure, since its triples move it by 0.78 eV for this value.", "ωB97M-V": 9.59, "PBE0-D3(BJ)": 9.41, "r²SCAN-D4": 9.04, "B2GP-PLYP-D3(BJ)": 9.22, "CCSD(T)": 9.33}, {"member": "TiF(OH)2 (X = OH, hydroxo)", "note": "CCSD(T) is unsure, since its triples move it by 0.61 eV for this value.", "ωB97M-V": 8.4, "PBE0-D3(BJ)": 8.31, "r²SCAN-D4": 7.99, "B2GP-PLYP-D3(BJ)": 8.17, "CCSD(T)": 8.25}], "agreement": {"margin": 0.05, "all methods": {"on_each_member's_sign": {"agree": 3, "disagree": 0}, "on_each_pair's_order": {"agree": 2, "disagree": 0, "too_close_to_tell": 1}}, "PBE0-D3(BJ) against ωB97M-V": {"on_each_member's_sign": {"agree": 3, "disagree": 0}, "on_each_pair's_order": {"agree": 3, "disagree": 0}, "mean_difference": -0.11, "mean_absolute_difference_as_percent_of_the_mean_size": 1.2, "mean_absolute_difference_in_changes_between_members_as_percent_of_their_mean_size": 10.1}, "r²SCAN-D4 against ωB97M-V": {"on_each_member's_sign": {"agree": 3, "disagree": 0}, "on_each_pair's_order": {"agree": 3, "disagree": 0}, "mean_difference": -0.41, "mean_absolute_difference_as_percent_of_the_mean_size": 4.5, "mean_absolute_difference_in_changes_between_members_as_percent_of_their_mean_size": 23.5}, "B2GP-PLYP-D3(BJ) against ωB97M-V": {"on_each_member's_sign": {"agree": 3, "disagree": 0}, "on_each_pair's_order": {"agree": 2, "disagree": 0, "too_close_to_tell": 1}, "mean_difference": -0.207, "mean_absolute_difference_as_percent_of_the_mean_size": 2.3, "mean_absolute_difference_in_changes_between_members_as_percent_of_their_mean_size": 29.4}, "CCSD(T) against ωB97M-V": {"on_each_member's_sign": {"agree": 3, "disagree": 0}, "on_each_pair's_order": {"agree": 3, "disagree": 0}, "mean_difference": -0.167, "mean_absolute_difference_as_percent_of_the_mean_size": 1.8, "mean_absolute_difference_in_changes_between_members_as_percent_of_their_mean_size": 14.3}}}, {"quantity": "the adiabatic ionisation energy, in eV", "methods_and_checks": ["Single points in PySCF, in a triple-zeta basis with diffuse functions (quadruple zeta for CCSD(T)), on ωB97X-D3(BJ) structures, with a shared spin–orbit shift and, unless the value is vertical, zero-point energy. A member may never have been made. Each ion has the lowest form that any start reached. Other isomers weren't searched for, and may lie lower. The check that follows covers only the members that are marked as within it. On 23 measured adiabatic ionisation energies of transition metals' compounds (small oxides, carbonyls, Cp compounds and three monofluorides), ωB97M-V is off by a mean of 0.22 eV (2.9%), which passes the limit of 5% that was set beforehand, as do its trends."], "members": [{"member": "TiH2F (X = H)", "note": "TiH2F⁺ has 1 new H–H contact at a bonding distance (0.77 Å). So this value isn't comparable with an intact ion's. In ωB97M-V, TiH2F slid away from the electronic state that it started in.", "ωB97M-V": 7.5, "PBE0-D3(BJ)": 7.47, "r²SCAN-D4": 7.61, "B2GP-PLYP-D3(BJ)": 7.47, "CCSD(T)": 7.69}, {"member": "TiFCl2 (X = Cl)", "note": "CCSD(T) is unsure, since its triples move it by 0.67 eV for this value.", "ωB97M-V": 9.3, "PBE0-D3(BJ)": 9.12, "r²SCAN-D4": 8.8, "B2GP-PLYP-D3(BJ)": 8.99, "CCSD(T)": 9.06}, {"member": "TiF(OH)2 (X = OH, hydroxo)", "ωB97M-V": 8.06, "PBE0-D3(BJ)": 7.94, "r²SCAN-D4": 7.69, "B2GP-PLYP-D3(BJ)": 7.89, "CCSD(T)": 7.97}], "agreement": {"margin": 0.05, "all methods": {"on_each_member's_sign": {"agree": 3, "disagree": 0}, "on_each_pair's_order": {"agree": 3, "disagree": 0}}, "PBE0-D3(BJ) against ωB97M-V": {"on_each_member's_sign": {"agree": 3, "disagree": 0}, "on_each_pair's_order": {"agree": 3, "disagree": 0}, "mean_difference": -0.11, "mean_absolute_difference_as_percent_of_the_mean_size": 1.3, "mean_absolute_difference_in_changes_between_members_as_percent_of_their_mean_size": 8.3}, "r²SCAN-D4 against ωB97M-V": {"on_each_member's_sign": {"agree": 3, "disagree": 0}, "on_each_pair's_order": {"agree": 3, "disagree": 0}, "mean_difference": -0.253, "mean_absolute_difference_as_percent_of_the_mean_size": 3.9, "mean_absolute_difference_in_changes_between_members_as_percent_of_their_mean_size": 33.9}, "B2GP-PLYP-D3(BJ) against ωB97M-V": {"on_each_member's_sign": {"agree": 3, "disagree": 0}, "on_each_pair's_order": {"agree": 3, "disagree": 0}, "mean_difference": -0.17, "mean_absolute_difference_as_percent_of_the_mean_size": 2.1, "mean_absolute_difference_in_changes_between_members_as_percent_of_their_mean_size": 15.6}, "CCSD(T) against ωB97M-V": {"on_each_member's_sign": {"agree": 3, "disagree": 0}, "on_each_pair's_order": {"agree": 3, "disagree": 0}, "mean_difference": -0.0467, "mean_absolute_difference_as_percent_of_the_mean_size": 2.1, "mean_absolute_difference_in_changes_between_members_as_percent_of_their_mean_size": 23.9}}}, {"quantity": "the adiabatic electron affinity, in eV", "methods_and_checks": ["Single points in PySCF, in a triple-zeta basis with diffuse functions (quadruple zeta for CCSD(T)), on ωB97X-D3(BJ) structures, with a shared spin–orbit shift and, unless the value is vertical, zero-point energy. A member may never have been made. Each ion has the lowest form that any start reached. Other isomers weren't searched for, and may lie lower. The check that follows covers only the members that are marked as within it. On 36 measured adiabatic electron affinities of transition metals' compounds (mostly oxides and carbonyls, with only two halides), ωB97M-V is off by a mean of 0.20 eV (9.8%), which passes the limit of 12% that was set beforehand, as do its trends."], "members": [{"member": "TiH2F (X = H)", "note": "In ωB97M-V, TiH2F slid away from the electronic state that it started in.", "ωB97M-V": 1.17, "PBE0-D3(BJ)": 1.17, "r²SCAN-D4": 1.12, "B2GP-PLYP-D3(BJ)": 1.06, "CCSD(T)": 1.08}, {"member": "TiFCl2 (X = Cl)", "ωB97M-V": 1.84, "PBE0-D3(BJ)": 1.75, "r²SCAN-D4": 1.57, "B2GP-PLYP-D3(BJ)": 1.72, "CCSD(T)": 1.68}, {"member": "TiF(OH)2 (X = OH, hydroxo)", "note": "In the reference determinant of CCSD(T), TiF(OH)2⁻ is a mixture of spins (⟨S²⟩ is 0.47, against 0.00 for a pure singlet), which makes CCSD(T) less sure.", "ωB97M-V": 0.41, "PBE0-D3(BJ)": 0.29, "r²SCAN-D4": 0.35, "B2GP-PLYP-D3(BJ)": 0.34, "CCSD(T)": 0.41}], "agreement": {"margin": 0.05, "all methods": {"on_each_member's_sign": {"agree": 3, "disagree": 0}, "on_each_pair's_order": {"agree": 3, "disagree": 0}}, "PBE0-D3(BJ) against ωB97M-V": {"on_each_member's_sign": {"agree": 3, "disagree": 0}, "on_each_pair's_order": {"agree": 3, "disagree": 0}, "mean_difference": -0.07, "mean_absolute_difference_as_percent_of_the_mean_size": 6.1, "mean_absolute_difference_in_changes_between_members_as_percent_of_their_mean_size": 8.4}, "r²SCAN-D4 against ωB97M-V": {"on_each_member's_sign": {"agree": 3, "disagree": 0}, "on_each_pair's_order": {"agree": 3, "disagree": 0}, "mean_difference": -0.127, "mean_absolute_difference_as_percent_of_the_mean_size": 11.1, "mean_absolute_difference_in_changes_between_members_as_percent_of_their_mean_size": 15.4}, "B2GP-PLYP-D3(BJ) against ωB97M-V": {"on_each_member's_sign": {"agree": 3, "disagree": 0}, "on_each_pair's_order": {"agree": 3, "disagree": 0}, "mean_difference": -0.1, "mean_absolute_difference_as_percent_of_the_mean_size": 8.8, "mean_absolute_difference_in_changes_between_members_as_percent_of_their_mean_size": 3.5}, "CCSD(T) against ωB97M-V": {"on_each_member's_sign": {"agree": 3, "disagree": 0}, "on_each_pair's_order": {"agree": 3, "disagree": 0}, "mean_difference": -0.0833, "mean_absolute_difference_as_percent_of_the_mean_size": 7.3, "mean_absolute_difference_in_changes_between_members_as_percent_of_their_mean_size": 11.2}}}, {"quantity": "the peak of the total cross section for ionisation by electrons, in Å²", "methods_and_checks": ["The binary-encounter-Bethe (BEB) model, on PySCF's Hartree–Fock orbitals with its threshold moved to DFT's ionisation energy, or on G₀W₀'s levels from ωB97X-D3(BJ). Both have core potentials beyond Ne. On 1 measured peak cross section of a transition metal's compound, BEB on Hartree–Fock's levels is off by 0.30 Å² (2.0%), but that is too few to judge."], "members": [{"member": "TiH2F (X = H)", "note": "In ωB97M-V, TiH2F slid away from the electronic state that it started in.", "BEB on Hartree–Fock's levels": 5.44, "BEB on G₀W₀'s levels": 6.07}, {"member": "TiFCl2 (X = Cl)", "BEB on Hartree–Fock's levels": 9.8, "BEB on G₀W₀'s levels": 11.1}, {"member": "TiF(OH)2 (X = OH, hydroxo)", "BEB on Hartree–Fock's levels": 7.64, "BEB on G₀W₀'s levels": 9.05}], "agreement": {"BEB on G₀W₀'s levels against BEB on Hartree–Fock's levels": {"on_each_member's_sign": {"agree": 3, "disagree": 0}, "on_each_pair's_order": {"agree": 3, "disagree": 0}, "mean_difference": 1.11, "mean_absolute_difference_as_percent_of_the_mean_size": 14.6, "mean_absolute_difference_in_changes_between_members_as_percent_of_their_mean_size": 17.9}}}, {"quantity": "the mean static electronic polarisability, in Å³", "methods_and_checks": ["ωB97M-V without its VV10 term, in PySCF, with all electrons in x2c-TZVPPall and diffuse functions. The polarisability is the electronic part alone, from the dipole in small static fields. The check that follows covers only the members that are marked as within it. On 16 measured polarisabilities (of hydrides, halides, three metallocenes and OsO4), ωB97M-V is off by a mean of 0.31 Å³ (3.6%), which passes the limit of 6% that was set beforehand, as do its trends."], "members": [{"member": "TiH2F (X = H)", "note": "In ωB97M-V, TiH2F slid away from the electronic state that it started in.", "ωB97M-V": 6.45}, {"member": "TiFCl2 (X = Cl)", "ωB97M-V": 9.08}, {"member": "TiF(OH)2 (X = OH, hydroxo)", "ωB97M-V": 6.35}]}]}